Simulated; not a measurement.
{"formula": "TiCu", "space_group": "P4/nmm", "property": "surface energy and work function", "of": {"face": "(1 0 1)", "terminations": ["half a plane of Ti, with Ti at 0.57 Å beneath it as cut", "half a plane of Ti, with Cu at 0.70 Å beneath it as cut"]}, "method": {"name": "r²SCAN on a slab", "program": "dft", "known_error": "In our r²SCAN tests, work functions were 0.2 eV too low on average and up to 0.7 (37 faces of 16 crystals), and five elements' mean surface energies within 21% of measurement; compounds' are untested."}, "notes": ["The surface stress is rough: in our test on one face of a metal, it went from 0.8 to 1.9 N/m with the mesh and the thickness.", "The cut leaves half of one plane on each side, and a face that ends in a whole plane can have very different values.", "The cut breaks 29.2 Ti–Cu (2.62 to 3.15 Å), 19.4 Ti–Ti (2.78 to 3.10 Å) and 9.7 Cu–Cu (2.54 Å) bonds per nm², for the two new faces together.", "The slab's two sides differ, so its energy and stress are their means, and any pair of numbers is in the order of the terminations.", "The slab is bare and stoichiometric. A learned potential (PET-OMat) chose its cut and starting positions, from which r²SCAN relaxed it, with its middle held. A reconstruction may have been missed, and no other thickness was tried."], "caution": "The crystal's structure or ground state is in some doubt; see the notes after the results.", "values": {"mean_surface_energy_J_per_m2": 2.36, "work_function_eV": [3.53, 3.71], "mean_tensile_surface_stress_averaged_over_directions_N_per_m": 2.2, "outer_atoms_move_out_from_slab_middle_A": [{"Ti": -0.14}, {"Ti": -0.22}]}, "structure": {"origin_choice": 2, "cell": {"a": 3.1, "c": 5.868}, "sites": [["Ti", "2c", 0.25, 0.25, 0.1459], ["Cu", "2c", 0.25, 0.25, 0.6092]], "relaxed_in": "r²SCAN", "starting_structure": "a measured one from the Crystallography Open Database", "slab": {"atoms": 48, "thickness_A": 16.4, "surface_cell": {"a": 3.1, "b": 13.27, "gamma": 90.0}}}, "ground_state": {"method": "r²SCAN", "program": "dft", "energy_above_hull_meV_per_atom": 0, "magnetic_order": "none"}, "notes_on_the_results": {"notes": ["Another cut of this face gives 2.3 J/m², as the mean of its two sides.", "The remaining notes are on the crystal's structure and ground state.", "Learned potentials relaxed some other structures of this formula and put them higher, and DFT didn't calculate them, so one may still be lower."]}, "run_times": {"this_property": ["The learned potential PET-OMat, first guess at the structure, which DFT may not use (4 atoms): 8 s on 4 vCPUs (AMD EPYC).", "The learned potential PET-OMat, screening and relaxations of candidate slabs, 3 runs (at most 112 atoms): from 26 s (1 face) to 89 s (14 faces) on 16 vCPUs (AMD EPYC), summing to 2.8 min.", "r²SCAN relaxation in a fixed cell, 5 runs (cell with vacuum): from 24 s (12 atoms, 144 k-points, 4 steps) to 14 min (48 atoms, 36 k-points, 5 steps) on 16 vCPUs, summing to 34 min.", "r²SCAN single point, 6 runs: from 22 s (4 atoms, 3,888 k-points) to 80 s (8 atoms, 2,160 k-points) on 4 vCPUs (AMD EPYC), summing to 5.4 min.", "r²SCAN single point, 4 runs (cell with vacuum): from 30 s (20 atoms, 180 k-points) to 7.5 min (48 atoms, 90 k-points) on 16 vCPUs (AMD EPYC), summing to 14 min.", "Together these used 14 vCPU-hours.", "These runs were for 5 cuts of its faces together."]}}